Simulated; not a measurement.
{"title": "the first reaction of Cl₂ near the Si–N back bond (to *N) of (*N)₂(*NH)SiCl, on β-Si₃N₄(0001) with 6.0 Cl and 6.0 NH per nm²", "sort": "an etchant's first reaction at a bond", "process": "chemical etching, by neutral molecules or atoms in a vacuum, with no ions, light or solvent", "equation": "the surface + Cl₂(g) → Cl (near the surface, with no covalent bond to it) + Cl (on the site's own Si85), with the surface's Si85–Cl133 parted, which frees Cl, where Cl143 isn't free, but shares its unpaired electron with Cl139, 2.6 Å away", "notation": "A star marks an atom that is bound to the rest of the solid, a dot a dangling bond, and (g) one molecule or atom in the gas.", "surface": "β-Si₃N₄(0001) with 6.0 Cl and 6.0 NH per nm².", "molecules": ["Cl₂, chlorine"], "method": {"slab": "The slab was cut from the bulk crystal, with five atomic planes. Its lowest layers are held at the bulk's places, and their cut bonds are capped with H. Its top was annealed with the learned potential PET-MAD-S 1.6, and r²SCAN+rVV10 then chose among several forms. For this record DFT relaxed all but the 60 held atoms of the slab's 141 (Si₄₅N₆₀H₂₇Cl₉), in a periodic cell of 13.16 by 13.16 Å at 120° (1.50 nm²) that is 27.5 Å high.", "dft": "Plane-wave PAW DFT, with a cutoff of 510 eV (around which the plane waves fade out), the Γ point alone, Gaussian smearing of 0.01 eV and a dipole correction. Each gas is one molecule in a box, at the same cutoff. Structures were converged on r²SCAN+rVV10's own forces, to 0.03 eV/Å unless a doubt says otherwise, by our optimiser, in which a learned potential only chooses the next point. Each energy is then a single point with a search for lower electronic states, magnetic ones included. The values in HSE06-D3(BJ), rev-vdW-DF2 and RPBE are such single points on r²SCAN+rVV10's structures, and not those methods' own minima or saddles. RPBE has no dispersion term, so can put a state that dispersion binds, as it does a large adsorbed molecule, far too high.", "search": "Paths were searched with the potential PET-MAD (PET-MAD-S 1.6, learned from r²SCAN without spin), with D3(BJ) added. From 5 choices of reacting atoms it relaxed 97 poses with the bonds half made, tried to climb from 10 of them to saddles, and drove the bonds from 10 other starts, and found 9 paths, repeats included. The choices were of these sorts: end on; side on. One of the lowest paths was then tried in DFT. Each saddle has a negative curvature in DFT, and was followed down on both sides. A lower path, or another reaction altogether, may exist. Any barrier between the gas and the path's start wasn't searched for in DFT. Beside those counts, a second search from 29 new starts, with another learned potential, offered DFT no further path. Paths that begin after some other reaction were refused. That was so for 3 of the first search's tries, so another reaction may come first.", "clusters": "A value “on a cluster” is the slab's in HSE06-D3(BJ), plus the named method's less HSE06-D3(BJ)'s on H6Cl3N3Si, which is cut from each structure around the reacting atoms, with H on its 5 cut bonds. A gas is its own cluster. Those runs are the DFT code's, all-electron and scalar-relativistic, with the functionals in x2c-TZVPPall with added diffuse functions, and with no counterpoise correction. CCSD(T) is on restricted Hartree–Fock orbitals, with a frozen core and frozen natural orbitals, in x2c-TZVPPall, and MP2 adds the step to x2c-QZVPPall with diffuse functions, without extrapolating. Whatever the cluster leaves out, such as most of a molecule's binding by dispersion, stays the hybrid's.", "zero_point_terms": "They are harmonic, from the vibrations of 9 atoms at and around the reacting bonds, with all the others held.", "warnings": "The optimiser's points go through the program's interface for dynamics, which can warn of a trajectory's energy whenever the search jumps to an unrelated structure. A real change of electronic state at a given structure shows against its single point, and is then listed as a doubt."}, "known_errors": ["Where 17 saddles from the same search were set against experiments, mostly for small molecules on silicon and metals, r²SCAN+rVV10's energy from the gas was off by 0.38 eV on average (70% of their mean size), and too low in 16. Against seven measured activation energies of eliminations from silanes, halodisilanes and germanes in the gas, r²SCAN+rVV10 with zero-point terms was off by 0.18 eV on average (8%), and missed our mark on the changes between like reactions (0.28 eV off, or about 100% of their mean size). On those molecules ωB97M-V (7%) and CCSD(T) (5%) met our marks. The highest step of one atom's removal didn't predict the measured activation energies of eight whole etches of Si and SiO₂, and missed our mark. Three of those, all by halogens or their atoms, had a stage for which no path to a stable product was found, and the other five were off by 0.8 eV on average (about 80%).", "In a random 44 steps with a whole barrier, a harder search from another seed moved that by a mean 0.04 eV (3%), and lowered no highest saddle by over 0.05 eV, but in two it found only a barrier 0.3 or 0.5 eV (5 or 48%) higher. Of eight with a partial or stray path, it lowered one by 1.05 eV (75% of those barriers' mean). Of 11 with no barrier, it gave a saddle in one. ", "Energies are electronic ones, extrapolated to no smearing, with no zero-point, thermal or entropy terms and no spin–orbit coupling. They hold for this slab and coverage, and the slab's size wasn't varied for this case.", "Only this bond was searched, so the etchant may react more easily at another. "], "doubts": ["Some of these results are doubtful; see the notes after them."], "reacting_bonds": {"mechanism_searched": "A search for the cleavage of just this bond found no path from the whole etchant and surface. So this one asked only for one Cl–Cl bond's parting beside it, and the equation tells what followed.", "how_the_search_began": "end on", "bonds_to_break": ["Cl142–Cl143"], "pairs_that_the_search_drew_together": ["Si85–Cl142"]}, "outcome": "One saddle was found on the path.", "values": [{"quantity": "barrier", "definition": "The energy of the saddle less that of the path's start.", "eV": {"r²SCAN+rVV10": 3.13, "CCSD(T) on a cluster": null, "HSE06-D3(BJ)": 3.43, "rev-vdW-DF2": 2.98, "RPBE": 3.66, "ωB97M-V on a cluster": null}, "agreement": "The slab's 3 methods with dispersion span 0.45 eV, or 14% of r²SCAN+rVV10's value.", "zero_point_term_to_add_eV": {"r²SCAN+rVV10": -0.03}}, {"quantity": "saddle's energy from the gas", "definition": "The energy of the saddle less that of the reactants apart. It's negative where the saddle lies below the gas's level.", "eV": {"r²SCAN+rVV10": 2.92, "CCSD(T) on a cluster": null, "HSE06-D3(BJ)": 3.2, "rev-vdW-DF2": 2.8, "RPBE": 3.81, "ωB97M-V on a cluster": null}, "agreement": "The slab's 3 methods with dispersion agree on the sign, and span 0.40 eV, or 14% of r²SCAN+rVV10's value. RPBE, without dispersion, has the same sign as r²SCAN+rVV10.", "zero_point_term_to_add_eV": {"r²SCAN+rVV10": -0.01}}, {"quantity": "reverse barrier", "definition": "The energy of the saddle less that of the path's end.", "eV": {"r²SCAN+rVV10": 1.05, "CCSD(T) on a cluster": null, "HSE06-D3(BJ)": 1.13, "rev-vdW-DF2": 0.93, "RPBE": 1.11, "ωB97M-V on a cluster": null}, "agreement": "The slab's 3 methods with dispersion span 0.20 eV, or 19% of r²SCAN+rVV10's value.", "zero_point_term_to_add_eV": {"r²SCAN+rVV10": -0.01}}, {"quantity": "largest rise", "definition": "Each method's own largest rise from one state to a later one, between the reactants and the products, among the states that it calculated. In r²SCAN+rVV10 it's from the path's start to the saddle.", "eV": {"r²SCAN+rVV10": 3.13, "CCSD(T) on a cluster": null, "HSE06-D3(BJ)": 3.43, "rev-vdW-DF2": 2.98, "RPBE": 3.81, "ωB97M-V on a cluster": null}, "agreement": "The slab's 3 methods with dispersion span 0.45 eV, or 14% of r²SCAN+rVV10's value.", "zero_point_term_to_add_eV": {"r²SCAN+rVV10": -0.03}}, {"quantity": "adsorption energy", "definition": "The energy of the path's start less that of the reactants apart. It's negative where the gas binds, before it reacts. Only places near the reacting sites were searched.", "eV": {"r²SCAN+rVV10": -0.21, "CCSD(T) on a cluster": -0.21, "HSE06-D3(BJ)": -0.23, "rev-vdW-DF2": -0.18, "RPBE": 0.14, "ωB97M-V on a cluster": -0.21}, "agreement": "The slab's 3 methods with dispersion agree on the sign, and span 0.05 eV, or 24% of r²SCAN+rVV10's value. RPBE, without dispersion, has the opposite sign to r²SCAN+rVV10.", "zero_point_term_to_add_eV": {"r²SCAN+rVV10": 0.01}}, {"quantity": "reaction energy", "definition": "The energy of the path's end less that of the reactants apart. It's negative where the step releases energy. The product is the minimum in which this path ends, and may not be the lowest.", "eV": {"r²SCAN+rVV10": 1.87, "CCSD(T) on a cluster": null, "HSE06-D3(BJ)": 2.07, "rev-vdW-DF2": 1.87, "RPBE": 2.7, "ωB97M-V on a cluster": null}, "agreement": "The slab's 3 methods with dispersion agree on the sign, and span 0.20 eV, or 11% of r²SCAN+rVV10's value. RPBE, without dispersion, has the same sign as r²SCAN+rVV10.", "zero_point_term_to_add_eV": {"r²SCAN+rVV10": 0.0}}], "rate_constants": {"about": "log₁₀ of rates in s⁻¹ over one saddle at one site, by harmonic transition-state theory. Each takes its method's energies, and r²SCAN+rVV10's quantum vibrations of the atoms that the zero-point terms cover, with those under 50 cm⁻¹ raised to that. The spread is that of the methods with dispersion. It isn't the whole error, since tunnelling, other paths, anharmonic motion and the other atoms' entropy are left out. None is given where a barrier is too low for the theory, or from a molecule that the method binds by under 3kT. They haven't been checked against measurements, and aren't rates of growth or etching.", "tables": [{"of": "From the gas over the saddle. It's for a free site and an ideal gas at 1 Torr, and holds while adsorbed molecules mostly desorb again. None is given where they would mostly fill the site.", "rates": [{"celsius": 25, "log10_per_second": {"r²SCAN+rVV10": -47.1, "HSE06-D3(BJ)": -51.9, "rev-vdW-DF2": -45.2, "RPBE": -62.1}, "spread_in_decades": 6.7}, {"celsius": 250, "log10_per_second": {"r²SCAN+rVV10": -25.7, "HSE06-D3(BJ)": -28.4, "rev-vdW-DF2": -24.6, "RPBE": -34.2}, "spread_in_decades": 3.8}, {"celsius": 600, "log10_per_second": {"r²SCAN+rVV10": -14.1, "HSE06-D3(BJ)": -15.8, "rev-vdW-DF2": -13.5, "RPBE": -19.3}, "spread_in_decades": 2.3}]}, {"of": "From the path's start over the saddle. The molecule can desorb instead, so this doesn't rank gases by how readily they react.", "rates": [{"celsius": 25, "log10_per_second": {"r²SCAN+rVV10": -40.7, "HSE06-D3(BJ)": -45.9, "rev-vdW-DF2": -38.3, "RPBE": null}, "spread_in_decades": 7.6}, {"celsius": 250, "log10_per_second": {"r²SCAN+rVV10": -18.2, "HSE06-D3(BJ)": -21.1, "rev-vdW-DF2": -16.8, "RPBE": null}, "spread_in_decades": 4.3}]}, {"of": "Backwards from the path's end over the saddle.", "rates": [{"celsius": 25, "log10_per_second": {"r²SCAN+rVV10": -5.4, "HSE06-D3(BJ)": -6.8, "rev-vdW-DF2": -3.5, "RPBE": -6.4}, "spread_in_decades": 3.3}, {"celsius": 250, "log10_per_second": {"r²SCAN+rVV10": 2.2, "HSE06-D3(BJ)": 1.3, "rev-vdW-DF2": 3.3, "RPBE": 1.6}, "spread_in_decades": 2.0}, {"celsius": 600, "log10_per_second": {"r²SCAN+rVV10": 6.2, "HSE06-D3(BJ)": 5.7, "rev-vdW-DF2": 6.9, "RPBE": 5.9}, "spread_in_decades": 1.2}]}]}, "notes": ["CCSD(T) on a cluster gave no energy for the saddle and the path's end. A closed shell or a doublet on the cluster can't stand for the slab's spin.", "rev-vdW-DF2's values are less sure, since the program warned of the saddle (changed order).", "RPBE's values are less sure, since the program warned of the saddle (changed order).", "ωB97M-V on a cluster gave no energy for the saddle and the path's end. A closed shell or a doublet on the cluster can't stand for the slab's spin."], "states": {"about": "All of these are r²SCAN+rVV10's, unless a key names another method. An atom's number is its place in the cell, and a bonded neighbour is any atom within about 1.3 times the sum of the covalent radii, which at a saddle can be a mere contact. Energies count from the surface before the step, with any arriving gas far away. An imaginary wavenumber is from DFT's curvature along a direction that the optimiser's model gave, so its size is a lower limit. Stiff vibrations are the harmonic ones above 1300 cm⁻¹, of the atoms around the reacting bonds alone. Atoms' moments are Hirshfeld's. A slab's gap and edges are those of the whole thin slab at its k-points, surface states and underside included, so they aren't the material's own. Where a molecule has no bound empty level, its LUMO is a state of its box. The dipole is the whole cell's, and is positive where its positive end is on top.", "in_order": [{"state": "the surface before the step", "is": "a minimum", "stiff_vibrations_per_cm": [3543], "bonded_neighbours_Å": {"Si85": "N99 1.69, N94 1.71, N79 1.73, Cl133 2.07"}, "bader_charges_e": {"Si85": 3.18}, "gap_eV": {"r²SCAN+rVV10": 4.64, "HSE06-D3(BJ)": 5.04}, "band_edges_from_the_vacuum_eV": {"r²SCAN+rVV10": {"highest_filled": -6.46, "lowest_empty": -1.82}, "HSE06-D3(BJ)": {"highest_filled": -7.08, "lowest_empty": -2.04}}, "dipole_e_Å": -1.1}, {"state": "the arriving gas", "is": "a molecule of Cl₂", "lengths_Å": {"Cl142–Cl143": 1.99}, "bonded_neighbours_Å": {"Cl142": "Cl143 1.99", "Cl143": "Cl142 1.99"}, "bader_charges_e": {"Cl142": 0.0, "Cl143": 0.0}, "homo_lumo_gap_eV": {"r²SCAN+rVV10": 3.47, "HSE06-D3(BJ)": 4.75}}, {"state": "the path's start", "is": "a minimum", "energy_eV": -0.21, "lengths_Å": {"Cl142–Cl143": 1.99, "Si85–Cl142": 5.05}, "stiff_vibrations_per_cm": [3535], "bonded_neighbours_Å": {"Si85": "N99 1.69, N94 1.71, N79 1.73, Cl133 2.07", "Cl142": "Cl143 1.99", "Cl143": "Cl142 1.99"}, "bader_charges_e": {"Si85": 3.18, "Cl142": 0.0, "Cl143": -0.01, "sum over the atoms from the gas": 0.0}, "gap_eV": {"r²SCAN+rVV10": 2.22, "HSE06-D3(BJ)": 3.43}, "dipole_e_Å": -1.1}, {"state": "the saddle", "is": "a saddle", "energy_eV": 2.92, "lengths_Å": {"Cl142–Cl143": 3.56, "Si85–Cl142": 2.39}, "imaginary_wavenumber_per_cm": 78, "stiff_vibrations_per_cm": [3446], "bonded_neighbours_Å": {"Si85": "N99 1.71, N94 1.73, N79 1.77, Cl133 2.35, Cl142 2.39", "Cl142": "Si85 2.39", "Cl143": "none"}, "bader_charges_e": {"Si85": 3.11, "Cl142": -0.42, "Cl143": -0.23, "sum over the atoms from the gas": -0.66}, "moments_muB": {"cell": 2.0, "Cl143": 0.67, "Cl133": 0.4, "Cl142": 0.4, "Cl139": 0.24}, "gap_eV": {"r²SCAN+rVV10": 0.5, "HSE06-D3(BJ)": 1.43}, "dipole_e_Å": -1.29}, {"state": "the path's end", "is": "a minimum", "energy_eV": 1.87, "lengths_Å": {"Cl142–Cl143": 4.13, "Si85–Cl142": 2.09}, "stiff_vibrations_per_cm": [3379], "bonded_neighbours_Å": {"Si85": "N99 1.68, N94 1.71, N79 1.72, Cl142 2.09", "Cl142": "Si85 2.09", "Cl143": "none"}, "bader_charges_e": {"Si85": 3.17, "Cl142": -0.59, "Cl143": -0.24, "sum over the atoms from the gas": -0.83}, "moments_muB": {"cell": 0.0, "Cl133": -0.66, "Cl143": 0.65, "Cl142": -0.24, "Cl139": 0.24}, "gap_eV": {"r²SCAN+rVV10": 0.52, "HSE06-D3(BJ)": 1.48}, "dipole_e_Å": -1.39, "other_bonds_since_the_reactants": "Si85–Cl133 parted"}]}, "structures": {"about": "Positions in Å of the reacting groups and the atoms that hold them, with the vacuum along +z. The minima and saddles are r²SCAN+rVV10's. The slab is periodic in its plane, so two bonded atoms may be printed a cell apart.", "the path's start": "N79 1.98 1.38 11.55; Si85 1.54 2.22 12.99; N94 2.19 3.80 13.06; N99 -0.14 2.39 12.92; Cl133 2.05 1.35 14.80; Cl142 -0.68 2.85 17.49; Cl143 -2.31 3.90 17.04", "the saddle": "N79 1.96 1.39 11.62; Si85 1.52 2.17 13.15; N94 2.21 3.75 13.15; N99 -0.15 2.48 12.90; Cl133 3.19 1.25 14.51; Cl142 0.85 1.59 15.37; Cl143 -1.69 4.07 15.64", "the path's end": "N79 1.94 1.38 11.57; Si85 1.47 2.25 12.99; N94 2.18 3.79 13.12; N99 -0.19 2.50 12.91; Cl133 3.95 0.50 15.62; Cl142 1.59 1.31 14.86; Cl143 -1.53 3.91 15.63"}, "notes_on_the_results": {"doubts": ["The crystal's own narrow channels run straight through the slab, to its held back. Its lowest empty level lies at its back.", "By the path's end, Si85–Cl133 parted too. The search didn't ask for that, and the energies include it.", "The total spin changes between the path's start and the saddle. The crossing between the spin states wasn't calculated, and may lie higher or slow the step.", "The total spin changes between the saddle and the path's end. The crossing between the spin states wasn't calculated, and may lie higher or slow the step.", "The program warned of the electronic state or energy of the saddle (changed order)."]}, "run_times": ["search for the lowest product with the learned potential PET-MAD and D3(BJ), 2 runs (143 atoms): 607 to 665 s each on 16 vCPUs (AMD EPYC, Intel Xeon).", "search for the step's paths with the learned potential PET-MAD and D3(BJ), 2 runs (143 atoms): 4,138 to 7,871 s each on 16 vCPUs (AMD EPYC).", "starts for a second search with the learned potential PET-MAD and D3(BJ), 2 runs (143 atoms): 277 to 299 s each on 8 vCPUs (Intel Xeon).", "searches for saddles and their ends with a learned potential, and not DFT, 2 runs (143 atoms): 71 to 163 s each on one shared H100.", "r²SCAN+rVV10 relaxation, with the learned potential PET-MAD choosing the steps, 10 runs (141 to 143 atoms): 36 to 278 s each on 16 vCPUs (AMD EPYC, Intel Xeon).", "r²SCAN+rVV10 single point, with a search for lower electronic states, 16 runs (141 to 143 atoms): 59 to 507 s each on 16 vCPUs (AMD EPYC, Intel Xeon, Intel Xeon 6975P-C).", "r²SCAN+rVV10 relaxation of a molecule in the DFT code, with the learned potential PET-MAD choosing the steps (2 atoms): 10 s on 8 vCPUs (AMD EPYC).", "r²SCAN+rVV10 single point of a molecule in the DFT code, with a search for lower electronic states (2 atoms): 13 s on 8 vCPUs (AMD EPYC).", "r²SCAN+rVV10 search for saddles and their ends in the DFT code, with the learned potential PET-MAD choosing the steps, 3 runs (143 atoms): 1,869 to 2,661 s each on 16 vCPUs (AMD EPYC, Intel Xeon).", "rev-vdW-DF2 single point of a molecule in the DFT code, with a search for lower electronic states (2 atoms): 9 s on 8 vCPUs (AMD EPYC).", "RPBE single point of a molecule in the DFT code, with a search for lower electronic states (2 atoms): 5 s on 8 vCPUs (AMD EPYC).", "HSE06-D3(BJ) single point of a molecule in the DFT code, with a search for lower electronic states (2 atoms): 9 s on 8 vCPUs (AMD EPYC).", "ωB97M-V single point of a molecule in the DFT code, with a search for lower electronic states (2 atoms): 19 s on 8 vCPUs (AMD EPYC).", "rev-vdW-DF2 single point, with a search for lower electronic states, 4 runs (141 to 143 atoms): 41 to 95 s each on 16 vCPUs (AMD EPYC, Intel Xeon).", "RPBE single point, with a search for lower electronic states, 4 runs (141 to 143 atoms): 22 to 71 s each on 16 vCPUs (AMD EPYC, Intel Xeon).", "HSE06-D3(BJ) single point, with a search for lower electronic states, 4 runs (141 to 143 atoms): 16 to 24 s each on one H100.", "ωB97M-V single point, with a search for lower electronic states, 3 runs (141 to 143 atoms): 26 to 35 s each on one H100.", "r²SCAN+rVV10 force constants by finite differences in the DFT code, 7 runs (141 to 143 atoms): 585 to 2,342 s each on 16 vCPUs (AMD EPYC 9755, Intel Xeon 6975P-C).", "r²SCAN+rVV10 force constants by finite differences in the DFT code (2 atoms): 23 s on 8 vCPUs (AMD EPYC).", "rev-vdW-DF2 single points on 3 structures in the DFT code, with a search for lower electronic states (143 atoms): 435 s on 16 vCPUs (AMD EPYC 9755).", "RPBE single points on 3 structures in the DFT code, with a search for lower electronic states (143 atoms): 256 s on 16 vCPUs (Intel Xeon).", "HSE06-D3(BJ) single points on 3 structures in the DFT code, with a search for lower electronic states (143 atoms): 56 s on one H100.", "single points of a molecule or a capped cluster in HSE06-D3(BJ), ωB97M-V, r²SCAN+rVV10, in a triple-zeta basis, in the DFT code, 3 runs (2 to 13 atoms): 3 to 8 s each on 8 vCPUs (AMD EPYC, AMD EPYC 9755).", "CCSD(T) of a molecule or a capped cluster in a triple-zeta basis, with MP2 in a quadruple-zeta one, in the DFT code, 2 runs (2 to 11 atoms): 4 to 48 s each on 8 vCPUs (AMD EPYC, Intel Xeon).", "CCSD(T) of a molecule or a capped cluster in a triple-zeta basis, with MP2 in a quadruple-zeta one, in the DFT code (13 atoms): 31 s on 16 vCPUs (Intel Xeon 6975P-C).", "search for open lines to the bond with the learned potential PET-MAD and D3(BJ) (143 atoms): 945 s on 16 vCPUs (AMD EPYC).", "search for an intact product with the learned potential PET-MAD and D3(BJ) (143 atoms): 933 s on 16 vCPUs (AMD EPYC)."]}